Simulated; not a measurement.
{"formula": "Sc5TiRh6", "space_group": "Cmmm", "property": "Bader charges", "method": {"name": "r²SCAN, with Bader's analysis of the density", "program": "our DFT code", "known_error": "In our tests on over 100 crystals, our DFT code's and VASP's mean charges of an element differed by 0.01 e in the median, and by about 0.3 e at most, in perchlorates, where our DFT code's match a calculation with all the electrons."}, "notes": ["Sites are numbered by element in the order of the structure's list, and are given only where an element's atoms differ by 0.05 e or more.", "A Bader charge is not an oxidation state: in a salt it's usually smaller, and in an alloy it also counts how the atoms share the space.", "Our own script averages the atoms' charges, and gives any maximum of the density on a bond between two like atoms of a non-metal or metalloid to those atoms.", "Electrons between the atoms, as in an electride, count as an atom's unless the density has a maximum there."], "structure": {"cell": {"a": 4.512, "b": 13.549, "c": 6.383}, "sites": [["Sc", "2a", 0, 0, 0], ["Sc", "4i", 0, 0.3334, 0], ["Sc", "4j", 0, 0.3332, 0.5], ["Ti", "2d", 0, 0, 0.5], ["Rh", "4l", 0, 0.5, 0.2605], ["Rh", "8n", 0, 0.1623, 0.2542]], "relaxed_in": "r²SCAN", "starting_structure": "a calculated one from the Alexandria database"}, "values": {"mean_charges_e": {"Sc": 1.58, "Ti": 1.48, "Rh": -1.56}, "charges_of_unlike_sites_e": {"Rh1": -1.51, "Rh2": -1.58}, "mean_basin_volumes_Å3": {"Sc": 10.0, "Ti": 10.0, "Rh": 22.5}}, "ground_state": {"method": "r²SCAN", "program": "our DFT code", "energy_above_hull_meV_per_atom": 13, "magnetic_order": "none"}, "run_times": {"this_property": ["Our DFT code, r²SCAN single point with Bader charges (12 atoms, 480 k-points): 15 s on 16 vCPUs (AMD EPYC)."]}}